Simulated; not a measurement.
{"formula": "CaAl4Si2O11", "space_group": "Cc", "property": "band gap", "method": {"name": "HSE06, without phonons or spin–orbit coupling, but for the values that name the coupling", "program": "dft"}, "notes": ["Coordinates of k are in the reciprocal axes of the conventional cell."], "values": {"band_gap_eV": 7.36, "gap_type": "indirect", "valence_top_at": "zone-boundary point k = (0.5, 0.5, 0)", "conduction_bottom_at": "Γ", "least_direct_gap_eV": 7.49, "least_direct_gap_at": "Γ", "band_gap_with_spin_orbit_eV": 7.36}, "structure": {"cell": {"a": 5.425, "b": 9.386, "c": 12.691, "beta": 90.18}, "sites": [["Ca", "4a", 0.0002, 0.1662, 0.0004], ["Al", "4a", 0.0007, 0.1673, 0.5258], ["Al", "4a", 0.0083, 0.497, 0.1092], ["Al", "4a", 0.2544, 0.251, 0.7572], ["Al", "4a", 0.4956, 0.0026, 0.4045], ["Si", "4a", 0.0026, 0.0019, 0.2575], ["Si", "4a", 0.249, 0.2483, 0.2574], ["O", "4a", 0.0024, 0.3494, 0.5072], ["O", "4a", 0.0116, 0.1634, 0.3317], ["O", "4a", 0.0164, 0.3229, 0.1785], ["O", "4a", 0.2292, 0.4225, 0.0031], ["O", "4a", 0.2302, 0.0822, 0.8346], ["O", "4a", 0.24, 0.087, 0.1802], ["O", "4a", 0.2665, 0.4116, 0.3323], ["O", "4a", 0.2741, 0.4191, 0.6779], ["O", "4a", 0.2751, 0.0779, 0.5106], ["O", "4a", 0.489, 0.1769, 0.3339], ["O", "4a", 0.4948, 0.3352, 0.178]], "relaxed_in": "r²SCAN", "starting_structure": "a calculated one from the Alexandria database"}, "ground_state": {"method": "r²SCAN", "program": "dft", "energy_above_hull_meV_per_atom": 77, "band_gap_eV": 6.33, "magnetic_order": "none"}, "notes_on_the_results": {"notes": ["Spin–orbit coupling doesn't change the gap in r²SCAN on this structure, and so is taken not to change HSE06's."], "on_the_method": {"known_error": "In our tests on 19 crystals other than halides to which it gave over 6 eV, HSE06 missed the measured gap, mostly an edge of absorption, by 0.65 eV on average, and was usually too narrow."}}, "run_times": {"this_property": ["HSE06 single point with band energies (36 atoms, 24 k-points, bands at 2 k-points): 42 s on 16 vCPUs (Intel Xeon).", "r²SCAN+SOC single point with band energies (36 atoms, 32 k-points, with a search for the band edges over many further k-points): 89 s on 16 vCPUs (Intel Xeon).", "Together these used 35 vCPU-minutes.", "Of these, the runs added for a study of the band edges with spin–orbit coupling (methods run: r²SCAN+SOC) used 24 vCPU-minutes.", "A calculation may also rest on runs that weren't added for it."]}}